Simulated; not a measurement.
{"formula": "AgAlBrCl3", "space_group": "P1", "property": "electric field gradients and quadrupole couplings", "method": {"name": "r²SCAN+rVV10", "program": "dft", "known_error": "In our tests on 74 crystals, 83 quadrupole couplings of various elements lay typically 10% from the measured ones, and within 25% four times in five, though small ones can be far off."}, "notes": ["The gradients are for atoms at rest. Vzz is the tensor's principal value of largest size. A coupling is the size of eQVzz/h, for the isotope's tabulated quadrupole moment Q (Stone, IAEA, INDC(NDS)-0833, 2021). A site's number counts its element's sites in the structure's order.", "The remaining notes are on the crystal's structure and ground state.", "r²SCAN+rVV10 puts Cu's and Ag's filled d levels too high, so such a compound's gap is typically 1 to 2 eV too narrow, and can close."], "caution": "Some of these results are doubtful; see the notes after them.", "values": {"sites": {"Ag": {"Vzz_1e21_V_per_m2": -2.18, "asymmetry": 0.35}, "Al": {"Vzz_1e21_V_per_m2": 0.47, "asymmetry": 0.71, "isotope": "27Al", "quadrupole_coupling_size_MHz": 1.65, "highest_NQR_line_MHz": 0.459}, "Br": {"Vzz_1e21_V_per_m2": 22.7, "asymmetry": 0.98, "isotope": "79Br", "quadrupole_coupling_size_MHz": 170, "highest_NQR_line_MHz": 97.4}, "Cl1": {"Vzz_1e21_V_per_m2": 10.8, "asymmetry": 0.73, "Vzz_axis": "towards a neighbouring Al", "isotope": "35Cl", "quadrupole_coupling_size_MHz": 21.4, "highest_NQR_line_MHz": 11.6}, "Cl2": {"Vzz_1e21_V_per_m2": 10.3, "asymmetry": 0.87, "Vzz_axis": "towards a neighbouring Al", "isotope": "35Cl", "quadrupole_coupling_size_MHz": 20.3, "highest_NQR_line_MHz": 11.3}, "Cl3": {"Vzz_1e21_V_per_m2": 11.0, "asymmetry": 0.72, "Vzz_axis": "towards a neighbouring Al", "isotope": "35Cl", "quadrupole_coupling_size_MHz": 21.7, "highest_NQR_line_MHz": 11.8}}}, "structure": {"cell": {"a": 5.624, "b": 5.647, "c": 6.456, "alpha": 113.77, "beta": 113.99, "gamma": 92.61}, "sites": [["Ag", "1a", 0, 0, 0], ["Al", "1a", 0.2494, 0.7534, 0.4916], ["Br", "1a", 0.8549, 0.419, 0.2493], ["Cl", "1a", 0.1664, 0.1063, 0.7184], ["Cl", "1a", 0.3815, 0.8403, 0.2543], ["Cl", "1a", 0.5559, 0.6227, 0.7196]], "relaxed_in": "r²SCAN+rVV10", "starting_structure": "a calculated one from the Open Quantum Materials Database"}, "ground_state": {"method": "r²SCAN+rVV10", "program": "dft", "energy_above_hull_meV_per_atom": 49, "magnetic_order": "none"}, "notes_on_the_results": {"notes": ["By Löwdin's projections, Cl1's p orbital along the axis of Vzz holds 1.70 electrons, and the two across it 1.89 each on average; Cl2's p orbital along the axis of Vzz holds 1.70 electrons, and the two across it 1.88 each on average; Cl3's p orbital along the axis of Vzz holds 1.70 electrons, and the two across it 1.89 each on average. These counts move charge from anions to cations, so they compare only between sites with like neighbours, and to about 0.03 electron. In our tests an imbalance of under 0.2 electron followed the gradient poorly.", "Where the asymmetry is near 1, Vzz's sign and axis say little."]}, "run_times": {"this_property": ["r²SCAN+rVV10 single point with electric field gradients (6 atoms, 294 k-points): 12 s on 16 vCPUs (Intel Xeon).", "r²SCAN+rVV10 single point (6 atoms, 294 k-points): 18 s on 16 vCPUs (Intel Xeon).", "Together these used 8.0 vCPU-minutes."]}}